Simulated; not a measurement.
{"series": "Binding of L, with a charge of 0, to give Cu(I) with 2 × L, at a net charge of +1", "what_changes": "the ligand L", "about": "These values are gathered from the members' own records, and the series may have further members that aren't given here. A pair of members is compared in the methods that have both. The methods disagree on it if two put it in opposite orders, each by more than any stated margin, and it's otherwise too close to tell if one is within that margin. Signs are counted likewise. A percentage is null where the mean size is within the margin. Agreement between methods doesn't show that they're right.", "quantities": [{"quantity": "log₁₀ K of binding, with 12 outer waters", "methods_and_checks": ["Single points in def2-TZVPD and SMD water, with any CCSD(T) in a local approximation (DLPNO) and near its basis limit, on B3LYP-D4's structures and vibrations of the lowest forms that a learned potential proposed, at 25 °C. Any CCSD(T) has ωB97M-V's outer waters. All methods share their arrangements, which scatter by about 6 kJ/mol a solute, so small differences between members may be chance. Against 553 binding constants that were measured, or follow from measured constants, ωB97M-V's values with 12 outer waters were 2.5 powers of ten off on average (50% of their mean size), with a mean error of +1.8. The other methods' average misses were: PBE0-D3(BJ) 3.3, r²SCAN-D4 2.9, CCSD(T) 2.5 (on 131). Between like-charged cases that differ only in the ion or the ligand, the 2741 changes were off by 67% of their measured mean size, and 92% of the 1754 of a power of ten or more had the right sign. Within one oxidation state, the 2708 changes were off by 67% of their measured mean size, and 92% of the 1736 of a power of ten or more had the right sign. The check of ωB97M-V, whose marks were 2 powers of ten, 50% and 85%, was missed."], "members": [{"member": "1,2,4-triazole, as C₂H₃N₃", "note": "[Cu(C₂H₃N₃)(H₂O)₂]⁺ + C₂H₃N₃ ⇌ [Cu(C₂H₃N₃)₂(H₂O)]⁺ + H₂O. Its record lists a doubt.", "ωB97M-V": 3.4, "PBE0-D3(BJ)": 4.8, "r²SCAN-D4": 3.9}, {"member": "ammonia, as NH₃", "note": "[Cu(NH₃)(H₂O)₂]⁺ + NH₃ ⇌ [Cu(NH₃)₂]⁺ + 2 H₂O.", "ωB97M-V": 5.8, "PBE0-D3(BJ)": 5.8, "r²SCAN-D4": 6.0, "CCSD(T)": 8.1}, {"member": "benzotriazole, as C₆H₅N₃", "note": "[Cu(C₆H₅N₃)(H₂O)₂]⁺ + C₆H₅N₃ ⇌ [Cu(C₆H₅N₃)₂(H₂O)₂]⁺.", "ωB97M-V": 3.1, "PBE0-D3(BJ)": 2.6, "r²SCAN-D4": 4.5}, {"member": "ethanolamine, as C₂H₇NO", "note": "[Cu(C₂H₇NO)(H₂O)]⁺ + C₂H₇NO ⇌ [Cu(C₂H₇NO)₂]⁺ + H₂O.", "ωB97M-V": 6.0, "PBE0-D3(BJ)": 5.9, "r²SCAN-D4": 5.6}, {"member": "ethylenediamine, as C₂H₈N₂", "note": "[Cu(C₂H₈N₂)(H₂O)]⁺ + C₂H₈N₂ ⇌ [Cu(C₂H₈N₂)₂]⁺ + H₂O. Its record lists a doubt.", "ωB97M-V": 7.1, "PBE0-D3(BJ)": 6.7, "r²SCAN-D4": 7.7, "CCSD(T)": 6.8}, {"member": "hydroxylamine, as NH₂OH", "note": "[Cu(NH₂OH)(H₂O)₃]⁺ + NH₂OH ⇌ [Cu(NH₂OH)₂]⁺ + 3 H₂O.", "ωB97M-V": 2.5, "PBE0-D3(BJ)": 3.6, "r²SCAN-D4": 4.0}, {"member": "imidazole, as C₃H₄N₂", "note": "[Cu(C₃H₄N₂)(H₂O)₂]⁺ + C₃H₄N₂ ⇌ [Cu(C₃H₄N₂)₂]⁺ + 2 H₂O. Its record lists a doubt.", "ωB97M-V": 5.5, "PBE0-D3(BJ)": 6.3, "r²SCAN-D4": 5.6, "CCSD(T)": 7.9}, {"member": "pyrazole, as C₃H₄N₂", "note": "[Cu(C₃H₄N₂)(H₂O)₃]⁺ + C₃H₄N₂ ⇌ [Cu(C₃H₄N₂)₂]⁺ + 3 H₂O.", "ωB97M-V": 1.0, "PBE0-D3(BJ)": 2.0, "r²SCAN-D4": 1.7, "CCSD(T)": 4.2}], "agreement": {"margin": 0.5, "all methods": {"on_each_member's_sign": {"agree": 8, "disagree": 0}, "on_each_pair's_order": {"agree": 20, "disagree": 4, "too_close_to_tell": 4}}, "PBE0-D3(BJ) against ωB97M-V": {"on_each_member's_sign": {"agree": 8, "disagree": 0}, "on_each_pair's_order": {"agree": 22, "disagree": 1, "too_close_to_tell": 5}, "mean_difference": 0.413, "mean_absolute_difference_as_percent_of_the_mean_size": 15.4, "mean_absolute_difference_in_changes_between_members_as_percent_of_their_mean_size": 35.4}, "r²SCAN-D4 against ωB97M-V": {"on_each_member's_sign": {"agree": 8, "disagree": 0}, "on_each_pair's_order": {"agree": 22, "disagree": 0, "too_close_to_tell": 6}, "mean_difference": 0.575, "mean_absolute_difference_as_percent_of_the_mean_size": 15.7, "mean_absolute_difference_in_changes_between_members_as_percent_of_their_mean_size": 30.4}, "CCSD(T) against ωB97M-V": {"on_each_member's_sign": {"agree": 4, "disagree": 0}, "on_each_pair's_order": {"agree": 3, "disagree": 2, "too_close_to_tell": 1}, "mean_difference": 1.9, "mean_absolute_difference_as_percent_of_the_mean_size": 42.3, "mean_absolute_difference_in_changes_between_members_as_percent_of_their_mean_size": 57.0}}}, {"quantity": "log₁₀ K of binding, with no outer waters", "methods_and_checks": ["Single points in def2-TZVPD and SMD water, with any CCSD(T) in a local approximation (DLPNO) and near its basis limit, on B3LYP-D4's structures and vibrations of the lowest forms that a learned potential proposed, at 25 °C. Each species' form was chosen by ωB97M-V, allowing for outer waters, and so needn't be its lowest without them, or in another method. Against 553 binding constants that were measured, or follow from measured constants, ωB97M-V's values with no outer waters were 9.3 powers of ten off on average (185% of their mean size), with a mean error of +9.3. The other methods' average misses were: PBE0-D3(BJ) 10.0, r²SCAN-D4 10.1, LC-ωPBE-D3(BJ) 10.4, CCSD(T) 9.1 (on 188). Between like-charged cases that differ only in the ion or the ligand, the 2741 changes were off by 121% of their measured mean size, and 93% of the 1754 of a power of ten or more had the right sign. Within one oxidation state, the 2708 changes were off by 120% of their measured mean size, and 93% of the 1736 of a power of ten or more had the right sign. The check of ωB97M-V, whose marks were 2 powers of ten, 50% and 85%, was missed."], "members": [{"member": "1,2,4-triazole, as C₂H₃N₃", "note": "[Cu(C₂H₃N₃)(H₂O)₂]⁺ + C₂H₃N₃ ⇌ [Cu(C₂H₃N₃)₂]⁺ + 2 H₂O. Its record lists a doubt.", "ωB97M-V": 4.5, "PBE0-D3(BJ)": 5.6, "r²SCAN-D4": 4.8, "LC-ωPBE-D3(BJ)": 6.2, "CCSD(T)": 6.8}, {"member": "ammonia, as NH₃", "note": "[Cu(NH₃)(H₂O)₂]⁺ + NH₃ ⇌ [Cu(NH₃)₂]⁺ + 2 H₂O.", "ωB97M-V": 8.4, "PBE0-D3(BJ)": 9.4, "r²SCAN-D4": 8.7, "LC-ωPBE-D3(BJ)": 9.7, "CCSD(T)": 10.6}, {"member": "benzotriazole, as C₆H₅N₃", "note": "[Cu(C₆H₅N₃)(H₂O)₂]⁺ + C₆H₅N₃ ⇌ [Cu(C₆H₅N₃)₂(H₂O)]⁺ + H₂O.", "ωB97M-V": 1.7, "PBE0-D3(BJ)": 2.9, "r²SCAN-D4": 3.2, "LC-ωPBE-D3(BJ)": 3.1}, {"member": "ethanolamine, as C₂H₇NO", "note": "[Cu(C₂H₇NO)(H₂O)₂]⁺ + C₂H₇NO ⇌ [Cu(C₂H₇NO)₂]⁺ + 2 H₂O.", "ωB97M-V": 8.1, "PBE0-D3(BJ)": 8.8, "r²SCAN-D4": 8.7, "LC-ωPBE-D3(BJ)": 9.6, "CCSD(T)": 9.8}, {"member": "ethylenediamine, as C₂H₈N₂", "note": "[Cu(C₂H₈N₂)(H₂O)]⁺ + C₂H₈N₂ ⇌ [Cu(C₂H₈N₂)₂]⁺ + H₂O. Its record lists a doubt.", "ωB97M-V": 7.2, "PBE0-D3(BJ)": 7.8, "r²SCAN-D4": 8.4, "LC-ωPBE-D3(BJ)": 9.0, "CCSD(T)": 6.9}, {"member": "hydroxylamine, as NH₂OH", "note": "[Cu(NH₂OH)(H₂O)₃]⁺ + NH₂OH ⇌ [Cu(NH₂OH)₂(H₂O)]⁺ + 2 H₂O.", "ωB97M-V": 4.7, "PBE0-D3(BJ)": 5.9, "r²SCAN-D4": 5.5, "LC-ωPBE-D3(BJ)": 6.1, "CCSD(T)": 6.8}, {"member": "imidazole, as C₃H₄N₂", "note": "[Cu(C₃H₄N₂)(H₂O)₂]⁺ + C₃H₄N₂ ⇌ [Cu(C₃H₄N₂)₂]⁺ + 2 H₂O. Its record lists a doubt.", "ωB97M-V": 7.2, "PBE0-D3(BJ)": 8.4, "r²SCAN-D4": 7.8, "LC-ωPBE-D3(BJ)": 9.1, "CCSD(T)": 9.5}, {"member": "pyrazole, as C₃H₄N₂", "note": "[Cu(C₃H₄N₂)(H₂O)₃]⁺ + C₃H₄N₂ ⇌ [Cu(C₃H₄N₂)₂]⁺ + 3 H₂O.", "ωB97M-V": 6.0, "PBE0-D3(BJ)": 7.4, "r²SCAN-D4": 6.2, "LC-ωPBE-D3(BJ)": 8.5, "CCSD(T)": 9.1}], "agreement": {"margin": 0.5, "all methods": {"on_each_member's_sign": {"agree": 8, "disagree": 0}, "on_each_pair's_order": {"agree": 18, "disagree": 2, "too_close_to_tell": 8}}, "PBE0-D3(BJ) against ωB97M-V": {"on_each_member's_sign": {"agree": 8, "disagree": 0}, "on_each_pair's_order": {"agree": 23, "disagree": 0, "too_close_to_tell": 5}, "mean_difference": 1.05, "mean_absolute_difference_as_percent_of_the_mean_size": 17.6, "mean_absolute_difference_in_changes_between_members_as_percent_of_their_mean_size": 12.0}, "r²SCAN-D4 against ωB97M-V": {"on_each_member's_sign": {"agree": 8, "disagree": 0}, "on_each_pair's_order": {"agree": 23, "disagree": 0, "too_close_to_tell": 5}, "mean_difference": 0.687, "mean_absolute_difference_as_percent_of_the_mean_size": 11.5, "mean_absolute_difference_in_changes_between_members_as_percent_of_their_mean_size": 20.5}, "LC-ωPBE-D3(BJ) against ωB97M-V": {"on_each_member's_sign": {"agree": 8, "disagree": 0}, "on_each_pair's_order": {"agree": 23, "disagree": 0, "too_close_to_tell": 5}, "mean_difference": 1.69, "mean_absolute_difference_as_percent_of_the_mean_size": 28.2, "mean_absolute_difference_in_changes_between_members_as_percent_of_their_mean_size": 16.7}, "CCSD(T) against ωB97M-V": {"on_each_member's_sign": {"agree": 7, "disagree": 0}, "on_each_pair's_order": {"agree": 13, "disagree": 1, "too_close_to_tell": 7}, "mean_difference": 1.91, "mean_absolute_difference_as_percent_of_the_mean_size": 30.4, "mean_absolute_difference_in_changes_between_members_as_percent_of_their_mean_size": 58.9}}}, {"quantity": "the product's shortest bond from the centre to that ligand, in Å", "methods_and_checks": ["B3LYP-D4 in C-PCM water, with no outer waters. Each species' form was chosen by ωB97M-V, allowing for outer waters, and so needn't be its lowest without them, or in another method."], "members": [{"member": "1,2,4-triazole, as C₂H₃N₃", "note": "In [Cu(C₂H₃N₃)₂]⁺.", "B3LYP-D4": 1.894}, {"member": "ammonia, as NH₃", "note": "In [Cu(NH₃)₂]⁺.", "B3LYP-D4": 1.919}, {"member": "benzotriazole, as C₆H₅N₃", "note": "In [Cu(C₆H₅N₃)₂(H₂O)]⁺.", "B3LYP-D4": 1.915}, {"member": "ethanolamine, as C₂H₇NO", "note": "In [Cu(C₂H₇NO)₂]⁺.", "B3LYP-D4": 1.938}, {"member": "ethylenediamine, as C₂H₈N₂", "note": "In [Cu(C₂H₈N₂)₂]⁺.", "B3LYP-D4": 2.14}, {"member": "hydroxylamine, as NH₂OH", "note": "In [Cu(NH₂OH)₂(H₂O)]⁺.", "B3LYP-D4": 1.948}, {"member": "imidazole, as C₃H₄N₂", "note": "In [Cu(C₃H₄N₂)₂]⁺.", "B3LYP-D4": 1.889}, {"member": "pyrazole, as C₃H₄N₂", "note": "In [Cu(C₃H₄N₂)₂]⁺.", "B3LYP-D4": 1.89}]}]}